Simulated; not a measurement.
{"formula": "Sr2PdAu", "space_group": "P2_1/m", "property": "optical response and colour of a metal", "method": {"name": "r²SCAN", "program": "dft", "known_error": "In our tests on 21 metals, its reflectance near 633 nm missed the measured one by 4 percentage points in the median, but by 19 to 28 in copper, TiN and AuAl₂, and in an earlier test by 38 in VN."}, "notes": ["The spectrum is that of independent particles, without local fields or spin–orbit coupling. The free electrons' damping isn't calculated, but taken as 0.1 eV. The transitions between bands are smeared by 0.1 eV, and their lifetimes, which would smooth peaks and dips, are left out.", "A reflectance is a flat surface's at normal incidence, and the colour is that of its mirror reflection in daylight. They and ε are means over polarisations. The film is free-standing and has that mean ε, and the sunlight is AM1.5G. The sphere is far smaller than the wavelength, and a value for a range is a mean over photon energy. The dip is the lowest clear local minimum from 390 to 750 nm, and its place is only rough.", "r²SCAN puts the filled d bands of Au too high, so any transitions from them begin too low, in a true metal by some tenths of an eV.", "The lowest plasmon is taken as the first energy at which ε₁ rises through zero with an ε₂ under 2, or under 5 if that zero is sharp. The strongest peak of energy loss can lie far higher."], "values": {"unscreened_plasma_energy_of_free_electrons_eV": 3.87, "least_unscreened_plasma_energy_over_polarisations_eV": 2.99, "polarisation_of_plasmon_and_onset": "in the direction in which the crystal conducts best", "lowest_plasmon_eV": 6.41, "interband_onset_eV": null, "reflectance_percent": {"450 nm": 44, "550 nm": 48, "633 nm": 53, "650 nm": 53}, "permittivity_at_633_nm": {"ε1": -3.4, "ε2": 14}, "dip_in_reflectance": {"wavelength_nm": 490, "reflectance_percent": 43}, "interband_ε2": {"0.5 eV": 15, "0.75 eV": 13, "1 eV": 7.7, "1.25 eV": 11, "1.5 eV": 17, "2 eV": 13, "3 eV": 8.0, "5 eV": 3.4}, "plasmonic_quality_−ε1/ε2_at_633_nm": 0.24, "colour_CIELAB": {"L*": 75, "a*": 4, "b*": 4, "C*": 6}, "sunlight_absorbed_by_an_opaque_piece_percent": 49, "daylight_through_a_10_nm_film_percent": 39, "width_of_hyperbolic_range_eV": 0.0, "absorption_of_a_small_sphere_in_water_um2_per_um3": {"400 to 700 nm": 25, "700 to 1350 nm": 9.4}, "mean_interband_ε2_from_800_to_2500_nm": 12}, "structure": {"cell": {"a": 6.139, "b": 4.607, "c": 8.57, "beta": 110.42}, "sites": [["Sr", "2e", 0.2202, 0.25, 0.4326], ["Sr", "2e", 0.2242, 0.25, 0.9288], ["Pd", "2e", 0.6431, 0.25, 0.285], ["Au", "2e", 0.6494, 0.25, 0.7864]], "relaxed_in": "r²SCAN", "starting_structure": "a calculated one from the Alexandria database"}, "ground_state": {"method": "r²SCAN", "program": "dft", "energy_above_hull_meV_per_atom": 0, "magnetic_order": "none"}, "notes_on_the_results": {"notes": ["The free electrons' plasma energy is 3.87 eV (4.6 along b, 3.8 at 4° from c and 3.0 nearly perpendicular to the bc plane). The plasmon is given for light polarised in the direction in which the crystal conducts best. That polarisation's ε₁ first rises through zero at 1.07 eV, but with an ε₂ of 5.6 that is too damped to count as a plasmon. The lowest zero that is sharp, or has little loss, is the plasmon at 6.41 eV.", "Up to 8 eV, the mean ε₂ of the transitions between bands has a local peak of 17 at 1.6 eV. For light polarised in the direction in which the crystal conducts best, the ε₂ of the transitions between bands is already over 1 at 0.3 eV, the lowest energy that is looked at, so no onset is given. A clear window, in which it stays under 1 just above the plasmon, is looked for only where the plasmon lies under 5 eV.", "At 633 nm, by axis, ε is −7.1 + 16i along b, −3.1 + 14i nearly perpendicular to the bc plane and −0.10 + 13i at 5° from c. Depending on the polarisation, the reflectance runs from 46 to 60%, a contrast of 14 points.", "Between 0.5 and 5 eV, a small sphere of it in water absorbs with its most prominent peak at 1.03 eV, where its cross-section for each volume is 13 μm² per μm³ and ε is −3.0 + 5.1i for the polarisation that absorbs most. By 5 eV that cross-section has risen further, to 77. The sphere's plasmon needs ε₁ near −3.5 and a small ε₂.", "From 4.33 eV to 5.96 eV, ε₁ is negative for one polarisation and positive for another, and that is the widest of several such stretches. But to count as hyperbolic it has to be larger in size than ε₂ in both, and no such range is 0.05 eV wide. Within that stretch it comes nearest at 5.32 eV, where ε is −0.82 + 2.7i along b and 1.3 + 3.7i at 4° from c."]}, "run_times": {"this_property": ["r²SCAN single point with independent-particle optics (8 atoms, 270 k-points, 92 empty bands): 46 min on 4 vCPUs (AMD EPYC)."]}}